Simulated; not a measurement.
{"material": "amorphous Al₀.₅Ti₀.₅O₁.₂₇N₀.₃₂ on GaN", "family": "amorphous insulators on GaN and silicon carbide", "design": {"channel": "GaN", "host": "Ti", "guest": "Al", "share": 0.5, "nitrogen": 0.2}, "what": "one cell of amorphous Al₀.₅Ti₀.₅O₁.₂₇N₀.₃₂", "formula": "Al22Ti22N14O56", "method": "Quenched from the melt with the learned potential PET-MAD, which also gave the vibrations, and relaxed with its cell in r²SCAN (our DFT code). The gap with vibrations is from one snapshot, so its difference from the gap at rest is noisy. A gap is at Γ. It passes over one filled level for every 20 anions, and up to as many empty ones that are spread over fewer than ten atoms. The optical permittivity is from r²SCAN in VASP.", "check_against_measurements": {"summary": "Barriers for holes were compared with 18 photoemission values from three groups, mostly of simple oxides on GaN. A change of insulator within one group's values was 0.63 eV off, against 1.03 eV for predicting no change, but among the metal oxides alone it was hardly better than predicting no change. Barriers for electrons failed the same check (1.6 eV off, no better than no change), and oxynitrides, the interface's own dipole and the other properties are unchecked.", "properties": {"barrier for holes": {"bar": "missed, with an error in a change of 0.63 eV, where 0.5 was allowed and predicting no change gives 1.03", "least_change_taken_as_resolved": "0.65 eV"}}, "failed": {"barrier for electrons": "an error in a change of 1.63 eV, against a bar of 0.50 and 1.60 for predicting no change"}}, "known_limit": "Against 12 measured cases on GaN and SiC, ten of this method's conduction edges were within about 0.8 eV, as often high as low. MgO's was about 3 eV too low, and that of an oxide of Al and Ti 1.5 eV too high. So a change in the barrier for electrons between insulators was no better than predicting none.", "caveats": ["By our own rule, a cell is partly crystallised if its cations' strongest Bragg peak is over half a perfect crystal's. Glassy ones have 0.15 to 0.4 of it, and some lie between.", "The hybrid's gaps of these glasses can miss those of real films by about 2 eV either way. Silica's is 9.9 eV against a measured 8.9 (Afanas'ev and Stesmans, 2000), and MgO's barriers on GaN are 2.3 eV for holes and 0.1 for electrons, against a measured 1.2 and 2.8 (Supardan and colleagues, 2019)."], "quench_ps": 13.8, "partly_crystallised": false, "density_g_cm3": 3.361, "optical_permittivity_zz": 4.36, "gap_ev": {"r2scan": 2.743, "hse06": 3.803, "dielectric_dependent_pbe0": 4.379, "dielectric_dependent_pbe0_with_vibrations": 4.17}, "cations": {"Al": {"anions_around": 4.5, "median_bond_angstrom": 1.837}, "Ti": {"anions_around": 5.455, "median_bond_angstrom": 1.958}}, "largest_force_left_ev_angstrom": 0.035, "structure_from_learned_potential": {"lattice_angstrom": [[11.069, 0.0, 0.0], [0.0, 11.069, 0.0], [0.0, 0.0, 11.069]], "sites_fractional": [["O", 0.9477, 0.1766, 0.5616], ["Al", 0.9696, 0.0745, 0.8168], ["N", 0.8376, 0.0213, 0.7174], ["O", 0.8738, 0.3584, 0.3932], ["Al", 0.0872, 0.1051, 0.5768], ["O", 0.6767, 0.2333, 0.8273], ["Ti", 0.9506, 0.5466, 0.7969], ["Ti", 0.4375, 0.3214, 0.4017], ["Ti", 0.891, 0.6815, 0.1833], ["O", 0.2562, 0.5053, 0.0743], ["O", 0.8658, 0.7801, 0.3388], ["Al", 0.9304, 0.3353, 0.5426], ["O", 0.9212, 0.4262, 0.6794], ["Ti", 0.1582, 0.1025, 0.0408], ["O", 0.8307, 0.6634, 0.7628], ["Ti", 0.8055, 0.334, 0.7787], ["Al", 0.789, 0.111, 0.5621], ["Ti", 0.986, 0.8462, 0.9868], ["N", 0.4571, 0.015, 0.2892], ["Ti", 0.1186, 0.5938, 0.2716], ["N", 0.5629, 0.5698, 0.8976], ["N", 0.8631, 0.8486, 0.1176], ["O", 0.3947, 0.8757, 0.8012], ["O", 0.4433, 0.427, 0.2525], ["O", 0.0723, 0.6978, 0.4391], ["Ti", 0.8906, 0.7098, 0.488], ["O", 0.2083, 0.1965, 0.5442], ["O", 0.1117, 0.2683, 0.0286], ["Ti", 0.5182, 0.8956, 0.1651], ["N", 0.0234, 0.0122, 0.9722], ["O", 0.4746, 0.3473, 0.6945], ["Ti", 0.6294, 0.7337, 0.4757], ["O", 0.3128, 0.2288, 0.3358], ["N", 0.1331, 0.414, 0.2568], ["O", 0.7369, 0.0577, 0.4088], ["O", 0.5737, 0.2398, 0.2906], ["O", 0.0996, 0.5864, 0.7027], ["Al", 0.5224, 0.8777, 0.9], ["Ti", 0.8032, 0.9318, 0.2832], ["O", 0.4232, 0.7837, 0.2516], ["O", 0.3527, 0.1121, 0.7166], ["Al", 0.689, 0.0802, 0.7772], ["Ti", 0.1275, 0.8254, 0.5284], ["O", 0.0769, 0.7317, 0.8885], ["Al", 0.8459, 0.8459, 0.7118], ["Al", 0.3383, 0.2515, 0.6338], ["Ti", 0.7422, 0.9211, 0.0266], ["N", 0.8492, 0.441, 0.8993], ["O", 0.6353, 0.1084, 0.6315], ["O", 0.9402, 0.2305, 0.8519], ["O", 0.0677, 0.2067, 0.3474], ["Al", 0.3333, 0.1134, 0.2298], ["O", 0.5737, 0.4047, 0.4968], ["O", 0.6913, 0.4548, 0.2661], ["Ti", 0.2031, 0.4729, 0.6199], ["Al", 0.1939, 0.6939, 0.7759], ["O", 0.0615, 0.4899, 0.9252], ["O", 0.4622, 0.2052, 0.5186], ["N", 0.0621, 0.68, 0.1274], ["Al", 0.4582, 0.488, 0.595], ["Al", 0.6213, 0.6366, 0.04], ["O", 0.0797, 0.4049, 0.514], ["Al", 0.0741, 0.0517, 0.3216], ["Al", 0.1467, 0.6068, 0.9972], ["N", 0.6786, 0.9988, 0.169], ["O", 0.9785, 0.8073, 0.6182], ["O", 0.2561, 0.0433, 0.9289], ["O", 0.103, 0.0443, 0.7242], ["O", 0.637, 0.9911, 0.8949], ["O", 0.5573, 0.6165, 0.6295], ["Ti", 0.4426, 0.7524, 0.6789], ["O", 0.8541, 0.8558, 0.8854], ["Ti", 0.1783, 0.3133, 0.4039], ["Al", 0.3898, 0.5445, 0.9773], ["N", 0.6346, 0.3698, 0.04], ["O", 0.6333, 0.8326, 0.3455], ["O", 0.2831, 0.6428, 0.901], ["O", 0.2637, 0.8645, 0.432], ["O", 0.6197, 0.8002, 0.0292], ["Al", 0.2239, 0.3534, 0.1191], ["O", 0.4396, 0.9305, 0.0348], ["Al", 0.6125, 0.0891, 0.3071], ["Al", 0.5908, 0.2653, 0.6056], ["O", 0.6767, 0.4458, 0.7405], ["Al", 0.7812, 0.4442, 0.0571], ["N", 0.3278, 0.411, 0.4983], ["Al", 0.5799, 0.365, 0.1917], ["O", 0.9471, 0.5566, 0.2931], ["O", 0.2332, 0.3567, 0.7168], ["N", 0.4887, 0.8283, 0.5434], ["O", 0.934, 0.0176, 0.2679], ["Ti", 0.4235, 0.5996, 0.2719], ["O", 0.2252, 0.816, 0.6738], ["O", 0.7615, 0.8067, 0.5714], ["Ti", 0.4164, 0.8756, 0.3934], ["O", 0.0786, 0.9842, 0.4697], ["O", 0.5863, 0.7766, 0.7827], ["O", 0.4092, 0.3925, 0.9326], ["N", 0.77, 0.5953, 0.4818], ["Ti", 0.6601, 0.6112, 0.7667], ["O", 0.7585, 0.2865, 0.5804], ["N", 0.7746, 0.6068, 0.092], ["Al", 0.9642, 0.3937, 0.2643], ["O", 0.1878, 0.0371, 0.2064], ["O", 0.3375, 0.5982, 0.6562], ["Al", 0.986, 0.3465, 0.9657], ["O", 0.9087, 0.3641, 0.1168], ["O", 0.5229, 0.619, 0.3969], ["O", 0.3071, 0.2131, 0.1099], ["Ti", 0.5619, 0.3839, 0.8858], ["O", 0.4764, 0.6109, 0.1055], ["Ti", 0.7255, 0.4467, 0.4217], ["Ti", 0.2716, 0.9947, 0.7749], ["O", 0.2727, 0.6166, 0.3251]]}, "structure_after_r2scan": {"lattice_angstrom": [[11.172, 0.034, -0.031], [0.034, 10.982, -0.215], [-0.031, -0.215, 11.033]], "sites_fractional": [["O", 0.948, 0.1769, 0.5638], ["Al", 0.9708, 0.0763, 0.8114], ["N", 0.8357, 0.0247, 0.7161], ["O", 0.8781, 0.3617, 0.3943], ["Al", 0.088, 0.1065, 0.572], ["O", 0.6833, 0.2366, 0.8316], ["Ti", 0.9539, 0.5514, 0.7995], ["Ti", 0.4371, 0.3243, 0.3991], ["Ti", 0.8938, 0.6846, 0.1847], ["O", 0.2569, 0.5033, 0.0777], ["O", 0.871, 0.7879, 0.3387], ["Al", 0.9315, 0.3346, 0.5421], ["O", 0.9194, 0.4274, 0.6803], ["Ti", 0.1579, 0.1015, 0.0376], ["O", 0.8306, 0.6618, 0.7607], ["Ti", 0.808, 0.337, 0.7805], ["Al", 0.7889, 0.1122, 0.5647], ["Ti", 0.979, 0.8488, 0.9792], ["N", 0.4568, 0.0175, 0.2925], ["Ti", 0.1202, 0.5959, 0.2785], ["N", 0.5649, 0.5721, 0.8953], ["N", 0.8612, 0.8492, 0.112], ["O", 0.3945, 0.8714, 0.8021], ["O", 0.444, 0.4254, 0.2497], ["O", 0.0754, 0.6977, 0.4407], ["Ti", 0.8916, 0.7081, 0.4821], ["O", 0.2115, 0.1918, 0.5384], ["O", 0.1114, 0.2676, 0.0295], ["Ti", 0.5153, 0.8904, 0.1708], ["N", 0.0254, 0.0116, 0.9644], ["O", 0.475, 0.343, 0.6945], ["Ti", 0.6316, 0.7354, 0.4655], ["O", 0.3128, 0.2315, 0.3328], ["N", 0.131, 0.4134, 0.2599], ["O", 0.736, 0.0585, 0.4098], ["O", 0.574, 0.2402, 0.2887], ["O", 0.1011, 0.5831, 0.7051], ["Al", 0.521, 0.8798, 0.9019], ["Ti", 0.8041, 0.9371, 0.2817], ["O", 0.4167, 0.7872, 0.2599], ["O", 0.3521, 0.1005, 0.7063], ["Al", 0.6876, 0.0815, 0.7788], ["Ti", 0.1233, 0.8288, 0.5337], ["O", 0.0709, 0.7237, 0.8907], ["Al", 0.842, 0.8493, 0.7076], ["Al", 0.3415, 0.242, 0.6308], ["Ti", 0.7366, 0.9229, 0.0281], ["N", 0.8491, 0.4464, 0.9015], ["O", 0.6349, 0.1104, 0.6328], ["O", 0.9434, 0.233, 0.8495], ["O", 0.0685, 0.2025, 0.3473], ["Al", 0.333, 0.1104, 0.2263], ["O", 0.5715, 0.4043, 0.498], ["O", 0.6978, 0.4462, 0.2657], ["Ti", 0.2048, 0.467, 0.6243], ["Al", 0.1997, 0.6902, 0.7786], ["O", 0.0629, 0.4864, 0.9258], ["O", 0.4629, 0.2033, 0.5116], ["N", 0.0644, 0.6761, 0.1355], ["Al", 0.4564, 0.4841, 0.6045], ["Al", 0.6211, 0.6363, 0.0417], ["O", 0.0816, 0.4009, 0.5189], ["Al", 0.0734, 0.0464, 0.3159], ["Al", 0.1462, 0.6052, 0.0016], ["N", 0.6753, 1.0, 0.1718], ["O", 0.9741, 0.8068, 0.6176], ["O", 0.2587, 0.046, 0.9247], ["O", 0.103, 0.046, 0.7178], ["O", 0.6334, 0.9947, 0.8959], ["O", 0.5555, 0.6124, 0.6296], ["Ti", 0.4506, 0.7518, 0.6781], ["O", 0.8506, 0.8605, 0.8793], ["Ti", 0.1766, 0.3099, 0.4026], ["Al", 0.3866, 0.5448, 0.9812], ["N", 0.6347, 0.3752, 0.0397], ["O", 0.637, 0.8287, 0.3349], ["O", 0.2797, 0.6447, 0.9108], ["O", 0.2643, 0.8733, 0.4502], ["O", 0.6185, 0.8002, 0.0269], ["Al", 0.2241, 0.3522, 0.1215], ["O", 0.4376, 0.9261, 0.04], ["Al", 0.6102, 0.0899, 0.311], ["Al", 0.5913, 0.2653, 0.6008], ["O", 0.6756, 0.4424, 0.7364], ["Al", 0.7813, 0.445, 0.0613], ["N", 0.3288, 0.4146, 0.5007], ["Al", 0.5813, 0.3629, 0.1908], ["O", 0.9474, 0.5633, 0.2991], ["O", 0.238, 0.3505, 0.7173], ["N", 0.4937, 0.8266, 0.5408], ["O", 0.9326, 0.0221, 0.2601], ["Ti", 0.4222, 0.6006, 0.2708], ["O", 0.2123, 0.8194, 0.684], ["O", 0.7611, 0.8068, 0.5665], ["Ti", 0.4121, 0.8841, 0.4021], ["O", 0.0717, 0.9815, 0.4636], ["O", 0.59, 0.7789, 0.7809], ["O", 0.4125, 0.3937, 0.9301], ["N", 0.7687, 0.5956, 0.4756], ["Ti", 0.6622, 0.6098, 0.7656], ["O", 0.7567, 0.285, 0.5723], ["N", 0.7726, 0.6092, 0.0989], ["Al", 0.963, 0.3997, 0.2653], ["O", 0.1886, 0.0331, 0.2022], ["O", 0.3362, 0.6024, 0.6703], ["Al", 0.9873, 0.3473, 0.9659], ["O", 0.9093, 0.3659, 0.1162], ["O", 0.5301, 0.6161, 0.3881], ["O", 0.3063, 0.2101, 0.1088], ["Ti", 0.5642, 0.3865, 0.8852], ["O", 0.477, 0.6139, 0.1061], ["Ti", 0.7244, 0.4415, 0.4229], ["Ti", 0.2687, 0.9897, 0.7705], ["O", 0.2743, 0.6178, 0.33]]}, "run_times": ["r²SCAN and HSE06 on the channel's crystal in our DFT code (4 atoms): 11 s on 16 vCPUs (Intel Xeon).", "melt, quench and vibrations of the glass with PET-MAD, 6 runs (114 atoms): 3,258 to 14,313 s each on 4 vCPUs (AMD EPYC).", "r²SCAN relaxation of the glass in our DFT code, 6 runs (114 atoms): 210 to 437 s each on 16 vCPUs (AMD EPYC, Intel Xeon).", "levels of the glass in our DFT code, once with HSE06 and twice with dielectric-dependent PBE0, 6 runs (114 atoms): 281 to 452 s each on 16 vCPUs (AMD EPYC, Intel Xeon).", "melt and quench of the insulator on the channel with PET-MAD, 10 runs (295 atoms): 728 to 14,176 s each on 16 vCPUs (AMD EPYC, Intel Xeon).", "r²SCAN relaxation of the stack in our DFT code, 10 runs (385 atoms): 306 to 834 s each on 16 vCPUs (AMD EPYC, Intel Xeon)."]}